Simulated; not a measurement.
{"formula": "Y3Sc2Al3O12", "space_group": "Ia-3d", "property": "shifts of the vibrations at Γ with pressure", "method": {"name": "harmonic modes at Γ, from force constants by perturbation theory in r²SCAN, in cells with 2% less and more volume, with the shape and atoms relaxed", "program": "The DFT code, with our own scripts for the modes and their slopes", "known_error": "In our tests on 14 insulators without moments, half of 62 measured slopes, all under 10 cm⁻¹ per GPa, were met within 0.4, and nine in ten within 1.1."}, "notes": ["A Grüneisen parameter is −d ln ν/d ln V, and a slope is that times the frequency over the bulk modulus, both at zero pressure and 0 K.", "In our tests, two codes' Grüneisen parameters differed by up to 0.15 for lines above 170 cm⁻¹, and mostly by up to 0.4 for those from 90 to 150, and none under 90 was compared. For a line near 90 cm⁻¹ that pressure softens fast, they were −5.9 and −4.4.", "Polar modes are taken at their transverse frequencies.", "The remaining notes are on the crystal's structure and ground state.", "The gap in r²SCAN is typically 20 to 30% too narrow, by our tests."], "values": {"highest_mode_slope_cm-1_per_GPa": 4.9, "highest_mode_gruneisen_parameter": 1.02, "least_gruneisen_parameter_of_modes_from_50_cm-1": 0.25, "modes": [{"frequency_cm-1": 105, "symmetry": "T1u", "allowed_in": "infrared", "gruneisen_parameter": 2.9, "slope_cm-1_per_GPa": 1.8, "kinetic_energy_and_motion": "Y 74%, Sc 15%"}, {"frequency_cm-1": 113, "symmetry": "T2u", "allowed_in": "neither Raman nor infrared", "gruneisen_parameter": 2.2, "slope_cm-1_per_GPa": 1.5, "kinetic_energy_and_motion": "Y 77%"}, {"frequency_cm-1": 138, "symmetry": "T2g", "allowed_in": "Raman", "gruneisen_parameter": 3.8, "slope_cm-1_per_GPa": 3.0, "kinetic_energy_and_motion": "Y 94%"}, {"frequency_cm-1": 139, "symmetry": "T1g", "allowed_in": "neither Raman nor infrared", "gruneisen_parameter": 1.9, "slope_cm-1_per_GPa": 1.5, "kinetic_energy_and_motion": "Y 95%"}, {"frequency_cm-1": 140, "symmetry": "T1u", "allowed_in": "infrared", "gruneisen_parameter": 2.4, "slope_cm-1_per_GPa": 1.9, "kinetic_energy_and_motion": "O 36%, Sc 23%, Y 22%"}, {"frequency_cm-1": 142, "symmetry": "T1g", "allowed_in": "neither Raman nor infrared", "gruneisen_parameter": 2.6, "slope_cm-1_per_GPa": 2.2, "kinetic_energy_and_motion": "Y 92%"}, {"frequency_cm-1": 147, "symmetry": "A2u", "allowed_in": "neither Raman nor infrared", "gruneisen_parameter": 1.8, "slope_cm-1_per_GPa": 1.5, "kinetic_energy_and_motion": "Y 53%, O 28%, Sc 18%"}, {"frequency_cm-1": 153, "symmetry": "Eg", "allowed_in": "Raman", "gruneisen_parameter": 1.0, "slope_cm-1_per_GPa": 0.9, "kinetic_energy_and_motion": "Y 72%, O 15%"}, {"frequency_cm-1": 154, "symmetry": "A2g", "allowed_in": "neither Raman nor infrared", "gruneisen_parameter": 0.9, "slope_cm-1_per_GPa": 0.8, "kinetic_energy_and_motion": "Y 74%, O 16%"}, {"frequency_cm-1": 156, "symmetry": "T2u", "allowed_in": "neither Raman nor infrared", "gruneisen_parameter": 1.8, "slope_cm-1_per_GPa": 1.6, "kinetic_energy_and_motion": "Y 62%, Sc 27%"}, {"frequency_cm-1": 158, "symmetry": "T1u", "allowed_in": "infrared", "gruneisen_parameter": 1.0, "slope_cm-1_per_GPa": 0.9, "kinetic_energy_and_motion": "Y 72%"}, {"frequency_cm-1": 182, "symmetry": "Eu", "allowed_in": "neither Raman nor infrared", "gruneisen_parameter": 1.19, "slope_cm-1_per_GPa": 1.3, "kinetic_energy_and_motion": "Y 53%, Sc 30%"}, {"frequency_cm-1": 183, "symmetry": "T1u", "allowed_in": "infrared", "gruneisen_parameter": 2.67, "slope_cm-1_per_GPa": 2.9, "kinetic_energy_and_motion": "Y 35%, O 29%, Sc 19%"}, {"frequency_cm-1": 186, "symmetry": "T2u", "allowed_in": "neither Raman nor infrared", "gruneisen_parameter": 1.14, "slope_cm-1_per_GPa": 1.2, "kinetic_energy_and_motion": "Sc 31%, O 27%, Al 24%"}, {"frequency_cm-1": 205, "symmetry": "T2g", "allowed_in": "Raman", "gruneisen_parameter": 2.67, "slope_cm-1_per_GPa": 3.2, "kinetic_energy_and_motion": "Y 66%, O 29%"}, {"frequency_cm-1": 210, "symmetry": "Eu", "allowed_in": "neither Raman nor infrared", "gruneisen_parameter": 1.22, "slope_cm-1_per_GPa": 1.5, "kinetic_energy_and_motion": "Sc 42%, O 27%, Y 21%"}, {"frequency_cm-1": 215, "symmetry": "T1g", "allowed_in": "neither Raman nor infrared", "gruneisen_parameter": 1.33, "slope_cm-1_per_GPa": 1.7, "kinetic_energy_and_motion": "Y 64%, O 22%"}, {"frequency_cm-1": 222, "symmetry": "T2g", "allowed_in": "Raman", "gruneisen_parameter": 1.54, "slope_cm-1_per_GPa": 2.0, "kinetic_energy_and_motion": "O 47%, Y 27%, Al 26%; shifts AlO₄ groups"}, {"frequency_cm-1": 227, "symmetry": "T2u", "allowed_in": "neither Raman nor infrared", "gruneisen_parameter": 0.25, "slope_cm-1_per_GPa": 0.3, "kinetic_energy_and_motion": "Sc 31%, O 27%, Al 26%"}, {"frequency_cm-1": 240, "symmetry": "T1g", "allowed_in": "neither Raman nor infrared", "gruneisen_parameter": 2.06, "slope_cm-1_per_GPa": 2.9, "kinetic_energy_and_motion": "O 46%, Y 30%, Al 24%; shifts AlO₄ groups"}, {"frequency_cm-1": 243, "symmetry": "A2u", "allowed_in": "neither Raman nor infrared", "gruneisen_parameter": 1.42, "slope_cm-1_per_GPa": 2.0, "kinetic_energy_and_motion": "O 59%, Y 38%; turns AlO₄ groups"}, {"frequency_cm-1": 246, "symmetry": "T2g", "allowed_in": "Raman", "gruneisen_parameter": 1.38, "slope_cm-1_per_GPa": 2.0, "kinetic_energy_and_motion": "O 64%, Al 30%; shifts AlO₄ groups"}, {"frequency_cm-1": 252, "symmetry": "T2u", "allowed_in": "neither Raman nor infrared", "gruneisen_parameter": 2.02, "slope_cm-1_per_GPa": 3.0, "kinetic_energy_and_motion": "O 72%"}, {"frequency_cm-1": 257, "symmetry": "T1u", "allowed_in": "infrared", "gruneisen_parameter": 1.15, "slope_cm-1_per_GPa": 1.7, "kinetic_energy_and_motion": "O 47%, Sc 21%, Al 20%"}, {"frequency_cm-1": 259, "symmetry": "T1g", "allowed_in": "neither Raman nor infrared", "gruneisen_parameter": 1.71, "slope_cm-1_per_GPa": 2.6, "kinetic_energy_and_motion": "O 58%, Al 36%; shifts AlO₄ groups"}, {"frequency_cm-1": 271, "symmetry": "T1u", "allowed_in": "infrared", "gruneisen_parameter": 1.64, "slope_cm-1_per_GPa": 2.6, "kinetic_energy_and_motion": "O 52%, Sc 22%, Y 19%"}, {"frequency_cm-1": 272, "symmetry": "Eu", "allowed_in": "neither Raman nor infrared", "gruneisen_parameter": 0.79, "slope_cm-1_per_GPa": 1.2, "kinetic_energy_and_motion": "Sc 50%, O 30%, Y 18%"}, {"frequency_cm-1": 279, "symmetry": "A1u", "allowed_in": "neither Raman nor infrared", "gruneisen_parameter": 1.02, "slope_cm-1_per_GPa": 1.7, "kinetic_energy_and_motion": "Sc 71%, O 28%"}, {"frequency_cm-1": 283, "symmetry": "T2u", "allowed_in": "neither Raman nor infrared", "gruneisen_parameter": 1.29, "slope_cm-1_per_GPa": 2.1, "kinetic_energy_and_motion": "O 45%, Sc 40%"}, {"frequency_cm-1": 295, "symmetry": "A2g", "allowed_in": "neither Raman nor infrared", "gruneisen_parameter": 1.64, "slope_cm-1_per_GPa": 2.8, "kinetic_energy_and_motion": "O 72%, Y 20%; shifts AlO₄ groups"}, {"frequency_cm-1": 302, "symmetry": "T2g", "allowed_in": "Raman", "gruneisen_parameter": 1.5, "slope_cm-1_per_GPa": 2.6, "kinetic_energy_and_motion": "O 73%, Al 24%"}, {"frequency_cm-1": 307, "symmetry": "T1g", "allowed_in": "neither Raman nor infrared", "gruneisen_parameter": 1.37, "slope_cm-1_per_GPa": 2.5, "kinetic_energy_and_motion": "O 96%; turns AlO₄ groups"}, {"frequency_cm-1": 308, "symmetry": "T1u", "allowed_in": "infrared", "gruneisen_parameter": 0.86, "slope_cm-1_per_GPa": 1.5, "kinetic_energy_and_motion": "O 81%; turns AlO₄ groups"}, {"frequency_cm-1": 310, "symmetry": "T1u", "allowed_in": "infrared", "gruneisen_parameter": 1.18, "slope_cm-1_per_GPa": 2.1, "kinetic_energy_and_motion": "O 62%, Sc 29%"}, {"frequency_cm-1": 312, "symmetry": "T2u", "allowed_in": "neither Raman nor infrared", "gruneisen_parameter": 1.95, "slope_cm-1_per_GPa": 3.5, "kinetic_energy_and_motion": "O 58%, Sc 26%"}, {"frequency_cm-1": 313, "symmetry": "Eg", "allowed_in": "Raman", "gruneisen_parameter": 1.54, "slope_cm-1_per_GPa": 2.8, "kinetic_energy_and_motion": "O 75%, Y 17%"}, {"frequency_cm-1": 313, "symmetry": "Eu", "allowed_in": "neither Raman nor infrared", "gruneisen_parameter": 0.81, "slope_cm-1_per_GPa": 1.5, "kinetic_energy_and_motion": "O 75%"}, {"frequency_cm-1": 319, "symmetry": "T1g", "allowed_in": "neither Raman nor infrared", "gruneisen_parameter": 0.54, "slope_cm-1_per_GPa": 1.0, "kinetic_energy_and_motion": "O 81%, Al 17%; turns AlO₄ groups"}, {"frequency_cm-1": 332, "symmetry": "T1u", "allowed_in": "infrared", "gruneisen_parameter": 0.92, "slope_cm-1_per_GPa": 1.8, "kinetic_energy_and_motion": "O 47%, Sc 39%"}, {"frequency_cm-1": 336, "symmetry": "T2u", "allowed_in": "neither Raman nor infrared", "gruneisen_parameter": 1.49, "slope_cm-1_per_GPa": 2.9, "kinetic_energy_and_motion": "O 64%, Sc 28%"}, {"frequency_cm-1": 336, "symmetry": "T2g", "allowed_in": "Raman", "gruneisen_parameter": 0.85, "slope_cm-1_per_GPa": 1.7, "kinetic_energy_and_motion": "O 57%, Al 43%; shifts AlO₄ groups"}, {"frequency_cm-1": 338, "symmetry": "Eg", "allowed_in": "Raman", "gruneisen_parameter": 1.77, "slope_cm-1_per_GPa": 3.5, "kinetic_energy_and_motion": "O 83%"}, {"frequency_cm-1": 348, "symmetry": "T1g", "allowed_in": "neither Raman nor infrared", "gruneisen_parameter": 1.28, "slope_cm-1_per_GPa": 2.6, "kinetic_energy_and_motion": "O 89%"}, {"frequency_cm-1": 351, "symmetry": "A2u", "allowed_in": "neither Raman nor infrared", "gruneisen_parameter": 1.26, "slope_cm-1_per_GPa": 2.6, "kinetic_energy_and_motion": "O 80%; bends AlO₄ groups"}, {"frequency_cm-1": 351, "symmetry": "Eu", "allowed_in": "neither Raman nor infrared", "gruneisen_parameter": 1.28, "slope_cm-1_per_GPa": 2.6, "kinetic_energy_and_motion": "O 73%, Sc 27%"}, {"frequency_cm-1": 352, "symmetry": "T1u", "allowed_in": "infrared", "gruneisen_parameter": 1.34, "slope_cm-1_per_GPa": 2.8, "kinetic_energy_and_motion": "O 44%, Sc 41%"}, {"frequency_cm-1": 355, "symmetry": "A1u", "allowed_in": "neither Raman nor infrared", "gruneisen_parameter": 1.04, "slope_cm-1_per_GPa": 2.1, "kinetic_energy_and_motion": "O 55%, Al 45%; shifts AlO₄ groups"}, {"frequency_cm-1": 361, "symmetry": "Eg", "allowed_in": "Raman", "gruneisen_parameter": 1.32, "slope_cm-1_per_GPa": 2.8, "kinetic_energy_and_motion": "O 100%; bends AlO₄ groups"}, {"frequency_cm-1": 376, "symmetry": "A1g", "allowed_in": "Raman", "gruneisen_parameter": 1.73, "slope_cm-1_per_GPa": 3.8, "kinetic_energy_and_motion": "O 100%"}, {"frequency_cm-1": 379, "symmetry": "A2u", "allowed_in": "neither Raman nor infrared", "gruneisen_parameter": 1.18, "slope_cm-1_per_GPa": 2.6, "kinetic_energy_and_motion": "Sc 64%, O 34%; stretches Sc–O"}, {"frequency_cm-1": 380, "symmetry": "T2u", "allowed_in": "neither Raman nor infrared", "gruneisen_parameter": 1.22, "slope_cm-1_per_GPa": 2.7, "kinetic_energy_and_motion": "O 67%, Sc 18%, Al 15%"}, {"frequency_cm-1": 400, "symmetry": "T1u", "allowed_in": "infrared", "gruneisen_parameter": 0.99, "slope_cm-1_per_GPa": 2.3, "kinetic_energy_and_motion": "O 77%, Al 18%; bends AlO₄ groups"}, {"frequency_cm-1": 404, "symmetry": "T2g", "allowed_in": "Raman", "gruneisen_parameter": 1.15, "slope_cm-1_per_GPa": 2.7, "kinetic_energy_and_motion": "O 96%; turns AlO₄ groups"}, {"frequency_cm-1": 406, "symmetry": "A2g", "allowed_in": "neither Raman nor infrared", "gruneisen_parameter": 1.08, "slope_cm-1_per_GPa": 2.6, "kinetic_energy_and_motion": "O 83%; bends AlO₄ groups"}, {"frequency_cm-1": 409, "symmetry": "A1u", "allowed_in": "neither Raman nor infrared", "gruneisen_parameter": 1.46, "slope_cm-1_per_GPa": 3.5, "kinetic_energy_and_motion": "O 81%; bends AlO₄ groups"}, {"frequency_cm-1": 411, "symmetry": "Eu", "allowed_in": "neither Raman nor infrared", "gruneisen_parameter": 1.6, "slope_cm-1_per_GPa": 3.8, "kinetic_energy_and_motion": "O 67%, Sc 20%; stretches Sc–O"}, {"frequency_cm-1": 414, "symmetry": "T2u", "allowed_in": "neither Raman nor infrared", "gruneisen_parameter": 1.3, "slope_cm-1_per_GPa": 3.1, "kinetic_energy_and_motion": "O 56%, Sc 37%; stretches Sc–O"}, {"frequency_cm-1": 422, "symmetry": "T1g", "allowed_in": "neither Raman nor infrared", "gruneisen_parameter": 0.98, "slope_cm-1_per_GPa": 2.4, "kinetic_energy_and_motion": "O 75%, Al 25%; bends AlO₄ groups"}, {"frequency_cm-1": 426, "symmetry": "T1u", "allowed_in": "infrared", "gruneisen_parameter": 1.25, "slope_cm-1_per_GPa": 3.1, "kinetic_energy_and_motion": "O 68%, Sc 20%; stretches Sc–O"}, {"frequency_cm-1": 435, "symmetry": "T2g", "allowed_in": "Raman", "gruneisen_parameter": 0.85, "slope_cm-1_per_GPa": 2.1, "kinetic_energy_and_motion": "O 78%, Al 21%; bends AlO₄ groups"}, {"frequency_cm-1": 440, "symmetry": "T1g", "allowed_in": "neither Raman nor infrared", "gruneisen_parameter": 1.09, "slope_cm-1_per_GPa": 2.8, "kinetic_energy_and_motion": "O 98%; bends AlO₄ groups"}, {"frequency_cm-1": 444, "symmetry": "T2g", "allowed_in": "Raman", "gruneisen_parameter": 1.03, "slope_cm-1_per_GPa": 2.7, "kinetic_energy_and_motion": "O 83%, Al 17%; bends AlO₄ groups"}, {"frequency_cm-1": 461, "symmetry": "T1u", "allowed_in": "infrared", "gruneisen_parameter": 1.03, "slope_cm-1_per_GPa": 2.8, "kinetic_energy_and_motion": "O 51%, Sc 25%, Al 21%; bends AlO₄ groups"}, {"frequency_cm-1": 467, "symmetry": "T2u", "allowed_in": "neither Raman nor infrared", "gruneisen_parameter": 0.74, "slope_cm-1_per_GPa": 2.0, "kinetic_energy_and_motion": "O 92%; bends AlO₄ groups"}, {"frequency_cm-1": 472, "symmetry": "Eu", "allowed_in": "neither Raman nor infrared", "gruneisen_parameter": 1.09, "slope_cm-1_per_GPa": 3.0, "kinetic_energy_and_motion": "O 94%; bends AlO₄ groups"}, {"frequency_cm-1": 495, "symmetry": "Eg", "allowed_in": "Raman", "gruneisen_parameter": 0.9, "slope_cm-1_per_GPa": 2.6, "kinetic_energy_and_motion": "O 95%; bends AlO₄ groups"}, {"frequency_cm-1": 498, "symmetry": "A2g", "allowed_in": "neither Raman nor infrared", "gruneisen_parameter": 0.74, "slope_cm-1_per_GPa": 2.1, "kinetic_energy_and_motion": "O 62%, Al 38%; bends AlO₄ groups"}, {"frequency_cm-1": 513, "symmetry": "T1g", "allowed_in": "neither Raman nor infrared", "gruneisen_parameter": 1.02, "slope_cm-1_per_GPa": 3.0, "kinetic_energy_and_motion": "O 89%; bends AlO₄ groups"}, {"frequency_cm-1": 522, "symmetry": "T2u", "allowed_in": "neither Raman nor infrared", "gruneisen_parameter": 0.9, "slope_cm-1_per_GPa": 2.7, "kinetic_energy_and_motion": "O 75%; bends AlO₄ groups"}, {"frequency_cm-1": 529, "symmetry": "Eg", "allowed_in": "Raman", "gruneisen_parameter": 0.66, "slope_cm-1_per_GPa": 2.0, "kinetic_energy_and_motion": "O 76%, Al 22%; bends AlO₄ groups"}, {"frequency_cm-1": 529, "symmetry": "T2g", "allowed_in": "Raman", "gruneisen_parameter": 0.97, "slope_cm-1_per_GPa": 3.0, "kinetic_energy_and_motion": "O 96%; bends AlO₄ groups"}, {"frequency_cm-1": 536, "symmetry": "T2u", "allowed_in": "neither Raman nor infrared", "gruneisen_parameter": 1.09, "slope_cm-1_per_GPa": 3.4, "kinetic_energy_and_motion": "O 83%; bends AlO₄ groups"}, {"frequency_cm-1": 536, "symmetry": "A1g", "allowed_in": "Raman", "gruneisen_parameter": 0.95, "slope_cm-1_per_GPa": 3.0, "kinetic_energy_and_motion": "O 100%"}, {"frequency_cm-1": 543, "symmetry": "T1u", "allowed_in": "infrared", "gruneisen_parameter": 0.81, "slope_cm-1_per_GPa": 2.6, "kinetic_energy_and_motion": "O 70%, Al 18%; bends AlO₄ groups"}, {"frequency_cm-1": 569, "symmetry": "Eu", "allowed_in": "neither Raman nor infrared", "gruneisen_parameter": 0.75, "slope_cm-1_per_GPa": 2.5, "kinetic_energy_and_motion": "O 76%; bends AlO₄ groups"}, {"frequency_cm-1": 580, "symmetry": "T2g", "allowed_in": "Raman", "gruneisen_parameter": 0.75, "slope_cm-1_per_GPa": 2.5, "kinetic_energy_and_motion": "O 83%, Al 17%; bends AlO₄ groups"}, {"frequency_cm-1": 609, "symmetry": "A1u", "allowed_in": "neither Raman nor infrared", "gruneisen_parameter": 0.97, "slope_cm-1_per_GPa": 3.5, "kinetic_energy_and_motion": "O 82%; bends AlO₄ groups"}, {"frequency_cm-1": 659, "symmetry": "T1u", "allowed_in": "infrared", "gruneisen_parameter": 1.46, "slope_cm-1_per_GPa": 5.6, "kinetic_energy_and_motion": "O 62%, Al 38%; stretches Al–O antisymmetrically"}, {"frequency_cm-1": 669, "symmetry": "T2u", "allowed_in": "neither Raman nor infrared", "gruneisen_parameter": 1.39, "slope_cm-1_per_GPa": 5.4, "kinetic_energy_and_motion": "O 66%, Al 34%; stretches Al–O antisymmetrically"}, {"frequency_cm-1": 671, "symmetry": "T1g", "allowed_in": "neither Raman nor infrared", "gruneisen_parameter": 1.44, "slope_cm-1_per_GPa": 5.7, "kinetic_energy_and_motion": "O 65%, Al 35%; stretches Al–O antisymmetrically"}, {"frequency_cm-1": 684, "symmetry": "T2g", "allowed_in": "Raman", "gruneisen_parameter": 1.42, "slope_cm-1_per_GPa": 5.7, "kinetic_energy_and_motion": "O 65%, Al 35%; stretches Al–O antisymmetrically"}, {"frequency_cm-1": 686, "symmetry": "T1u", "allowed_in": "infrared", "gruneisen_parameter": 1.38, "slope_cm-1_per_GPa": 5.5, "kinetic_energy_and_motion": "O 65%, Al 35%; stretches Al–O antisymmetrically"}, {"frequency_cm-1": 709, "symmetry": "Eg", "allowed_in": "Raman", "gruneisen_parameter": 1.03, "slope_cm-1_per_GPa": 4.2, "kinetic_energy_and_motion": "O 100%; stretches Al–O symmetrically"}, {"frequency_cm-1": 713, "symmetry": "T2g", "allowed_in": "Raman", "gruneisen_parameter": 1.33, "slope_cm-1_per_GPa": 5.5, "kinetic_energy_and_motion": "O 62%, Al 38%; stretches Al–O antisymmetrically"}, {"frequency_cm-1": 717, "symmetry": "T2u", "allowed_in": "neither Raman nor infrared", "gruneisen_parameter": 1.24, "slope_cm-1_per_GPa": 5.2, "kinetic_energy_and_motion": "O 64%, Al 32%; stretches Al–O antisymmetrically"}, {"frequency_cm-1": 719, "symmetry": "A2u", "allowed_in": "neither Raman nor infrared", "gruneisen_parameter": 1.04, "slope_cm-1_per_GPa": 4.4, "kinetic_energy_and_motion": "O 99%; stretches Al–O symmetrically"}, {"frequency_cm-1": 719, "symmetry": "T1g", "allowed_in": "neither Raman nor infrared", "gruneisen_parameter": 1.02, "slope_cm-1_per_GPa": 4.3, "kinetic_energy_and_motion": "O 94%; stretches Al–O"}, {"frequency_cm-1": 730, "symmetry": "Eu", "allowed_in": "neither Raman nor infrared", "gruneisen_parameter": 1.27, "slope_cm-1_per_GPa": 5.4, "kinetic_energy_and_motion": "O 55%, Al 44%; stretches Al–O antisymmetrically"}, {"frequency_cm-1": 736, "symmetry": "Eu", "allowed_in": "neither Raman nor infrared", "gruneisen_parameter": 1.02, "slope_cm-1_per_GPa": 4.4, "kinetic_energy_and_motion": "O 91%; stretches Al–O"}, {"frequency_cm-1": 740, "symmetry": "T2u", "allowed_in": "neither Raman nor infrared", "gruneisen_parameter": 1.03, "slope_cm-1_per_GPa": 4.5, "kinetic_energy_and_motion": "O 89%; stretches Al–O"}, {"frequency_cm-1": 746, "symmetry": "T1u", "allowed_in": "infrared", "gruneisen_parameter": 1.24, "slope_cm-1_per_GPa": 5.4, "kinetic_energy_and_motion": "O 57%, Al 43%; stretches Al–O antisymmetrically"}, {"frequency_cm-1": 752, "symmetry": "Eg", "allowed_in": "Raman", "gruneisen_parameter": 1.28, "slope_cm-1_per_GPa": 5.6, "kinetic_energy_and_motion": "O 56%, Al 44%; stretches Al–O antisymmetrically"}, {"frequency_cm-1": 757, "symmetry": "A1g", "allowed_in": "Raman", "gruneisen_parameter": 0.95, "slope_cm-1_per_GPa": 4.2, "kinetic_energy_and_motion": "O 100%; stretches Al–O symmetrically"}, {"frequency_cm-1": 760, "symmetry": "T1g", "allowed_in": "neither Raman nor infrared", "gruneisen_parameter": 1.09, "slope_cm-1_per_GPa": 4.8, "kinetic_energy_and_motion": "O 77%, Al 22%; stretches Al–O antisymmetrically"}, {"frequency_cm-1": 817, "symmetry": "A2g", "allowed_in": "neither Raman nor infrared", "gruneisen_parameter": 1.09, "slope_cm-1_per_GPa": 5.2, "kinetic_energy_and_motion": "O 67%, Al 33%; stretches Al–O antisymmetrically"}, {"frequency_cm-1": 818, "symmetry": "A1u", "allowed_in": "neither Raman nor infrared", "gruneisen_parameter": 1.06, "slope_cm-1_per_GPa": 5.1, "kinetic_energy_and_motion": "O 55%, Al 43%; stretches Al–O antisymmetrically"}, {"frequency_cm-1": 832, "symmetry": "T2g", "allowed_in": "Raman", "gruneisen_parameter": 1.02, "slope_cm-1_per_GPa": 4.9, "kinetic_energy_and_motion": "O 65%, Al 34%; stretches Al–O antisymmetrically"}], "bulk_modulus_GPa": 171}, "structure": {"cell": {"a": 12.333}, "sites": [["Y", "24c", 0.125, 0, 0.25], ["Sc", "16a", 0, 0, 0], ["Al", "24d", 0.375, 0, 0.25], ["O", "96h", 0.0315, 0.0568, 0.6568]], "relaxed_in": "r²SCAN", "starting_structure": "a calculated one from the Materials Project"}, "ground_state": {"method": "r²SCAN", "program": "dft", "energy_above_hull_meV_per_atom": 0, "magnetic_order": "none"}, "notes_on_the_results": {"notes": ["A separate calculation of its harmonic spectrum, by frozen waves, found no imaginary mode at its own wavevectors."]}, "run_times": {"this_property": ["r²SCAN relaxation in a fixed cell, 3 runs (80 atoms, 4×4×4 k-mesh): from 22 s (1 step) to 46 s (4 steps) on 16 vCPUs (AMD EPYC), summing to 1.8 min.", "r²SCAN DFPT Γ-point phonons with their ground state, 3 runs (80 atoms, 3×3×3 k-mesh): 3.1 to 3.9 min each on 16 vCPUs (AMD EPYC), summing to 10 min.", "Together these used 3.2 vCPU-hours."]}}